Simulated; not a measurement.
{"material": "amorphous SiO₂/largely crystalline HfO₂ with an oxide layer of 75% B and 25% Zr", "family": "dipole layers between amorphous silica and largely crystalline hafnia", "design": {"dopant": "B", "codopant": "Zr", "share": 25}, "added_cations_1e14_per_cm2": {"B": 5.44, "Zr": 1.81}, "method": "Learned potentials made this structure. NEP89 quenched the two films, and PET-MAD relaxed them, and then, with every mass set to 25 u, melted the middle of the stack at 5000 K, held it at 3200 K for 4.5 ps, cooled it to 1400 K in 9 ps and then to 100 K, and relaxed it. r²SCAN at 500 eV (PAW, Γ point, dipole correction) then relaxed it for up to 12 steps, towards 0.12 eV/Å. Atoms tagged 0 stayed where the potentials put them, and those tagged 2 moved as one body. The undoped stacks' and crystalline oxides' values were calculated beforehand in the DFT code, with the same PAW files. A threshold shift is the vacuum step of a blank, which is the same stack with a layer of HfO₂, less this stack's.", "check_against_measurements": "This method missed its check: for six elements, differences between mean shifts were 0.32 V off, where 0.25 was allowed and predicting no change gives 0.44. That supports a large change's direction, and not its size. The other quantities are unchecked. No measured shift was compared for B. No measured shift was compared for Zr.", "limits": "There is no silicon channel, gate metal or fixed charge, and the layer was put at the interface by hand. The potentials have no explicit long-range electrostatics. PET-MAD's energies favour large dipoles more than r²SCAN's do, so it probably exaggerates differences between layers. The slab's free faces can set its gap. The melt's height is fixed by an assumed volume for each oxide, which the added thickness mostly repeats.", "note": "This is one small glass. Its step scatters from glass to glass by 0.6 to 1.2 V, depending on the layer, so only the mean of many is a prediction. A state's shares are as the DFT code divides it among the atoms, and another division would give other shares.", "zero_of_the_shifts": "The blank only adds HfO₂ to HfO₂, which should shift nothing, yet its vacuum step lies 0.26 ± 0.05 V from that of the stack with no layer, for an unknown cause. So the zero of these shifts is unsure by about that much, and those from the blank were mostly more negative than the measured ones. This layer's mean shift is negative from the blank and positive from the stack with no layer, so the calculation doesn't show which way it moves a threshold.", "threshold_shift_of_all_cells_V": {"mean": -0.006, "standard_error": 0.083, "cells": 126, "mean_from_the_stack_with_no_layer": 0.252}, "r2SCAN": {"vacuum_step_hafnia_less_silica_eV": -1.982, "slab_gap_eV": 4.164, "highest_filled_state_shares": {"O": 0.94, "Si": 0.0, "Hf": 0.06, "B": 0.0, "Zr": 0.0}, "lowest_empty_state_shares": {"O": 0.4, "Si": 0.0, "Hf": 0.6, "B": 0.0, "Zr": 0.0}, "threshold_shift_V": 1.032, "largest_force_left_eV_per_angstrom": 0.08, "dopants": {"B": {"effective_coordination_number": 2.96, "oxygen_bond_angstrom": 1.366, "share_of_its_oxygens_on_Si": 0.35, "share_of_its_oxygens_on_Hf": 0.53}, "Zr": {"effective_coordination_number": 4.64, "oxygen_bond_angstrom": 2.046, "share_of_its_oxygens_on_Si": 0.4, "share_of_its_oxygens_on_Hf": 0.6}}, "Si_O_Si_bridges": 42, "oxygens_on_one_Si": 12, "O_O_bonds": 0}, "structure_from_the_learned_potentials": {"cell_angstrom": [10.5, 10.5, 29.0], "elements": "O O O O Si O O Si O O O Si O O Si O O Si O O O O O O O O O O Si O Si O Si O O Si O Si O O O O Si O Si O O Si O O Si Si Si O O Si O O O O O Si Si O Si Si O Si Si Si O O O O O O O O O O Hf Hf Hf Hf Hf O Hf O O Hf Hf O O O O O O O O Hf O O O Hf Hf O Hf O O Hf Hf O Hf O O Hf O O O O O O Hf O O Hf Hf Hf O O Hf Hf Hf O Hf O O O O O O O O O O O O B O O O O O Zr O B B O B O B O O B Zr", "tags": "010000101011000010001100101101100111011101101010101010001111111000110110212121212221211122121222221122121221111222212111122112112111222211111221111111111111111111111", "positions_angstrom": [[1.927, 1.31, 7.741], [8.351, 8.275, 12.37], [3.949, 4.829, 5.969], [0.362, 1.265, 5.62], [1.901, 1.433, 6.108], [4.692, 8.739, 5.485], [6.755, 6.219, 12.369], [2.369, 4.428, 6.099], [2.244, 3.951, 11.139], [0.579, 6.617, 7.543], [2.616, 6.181, 9.74], [5.526, 5.375, 11.752], [9.398, 4.539, 7.32], [5.057, 4.369, 8.17], [8.849, 8.543, 6.165], [2.846, 0.21, 5.593], [0.064, 9.614, 11.827], [0.757, 1.27, 8.857], [10.086, 7.746, 5.444], [2.122, 8.178, 5.964], [9.132, 2.035, 14.107], [1.118, 6.145, 11.888], [7.41, 8.107, 5.532], [7.438, 3.297, 8.546], [5.29, 2.4, 9.727], [5.612, 6.641, 6.779], [4.725, 7.866, 9.538], [2.498, 8.503, 10.928], [5.364, 5.053, 6.739], [2.986, 1.436, 10.702], [7.253, 5.095, 16.36], [6.166, 9.104, 7.603], [8.04, 3.655, 7.069], [1.138, 1.96, 12.6], [0.237, 5.031, 9.655], [9.049, 8.12, 9.338], [9.86, 1.13, 8.052], [7.765, 1.476, 13.372], [7.074, 3.545, 16.059], [0.653, 2.347, 10.016], [2.357, 2.89, 5.546], [8.565, 9.519, 10.051], [8.134, 6.78, 11.754], [6.804, 4.389, 6.258], [1.776, 2.405, 11.21], [1.598, 4.3, 7.555], [7.627, 0.262, 17.747], [5.981, 8.136, 6.296], [5.115, 1.572, 12.116], [1.528, 5.65, 5.345], [4.584, 1.262, 10.598], [9.491, 1.085, 6.465], [6.037, 3.709, 9.239], [8.904, 10.156, 6.014], [3.611, 9.394, 7.791], [0.962, 7.053, 6.026], [4.881, 7.878, 17.571], [0.105, 7.958, 9.819], [8.2, 6.945, 10.106], [1.091, 10.333, 9.555], [6.187, 4.824, 10.377], [8.922, 9.602, 11.642], [3.537, 7.295, 10.482], [8.875, 8.168, 7.739], [4.966, 9.235, 8.682], [0.256, 5.11, 8.058], [4.29, 6.432, 11.65], [1.548, 5.302, 10.585], [3.306, 9.262, 6.192], [1.017, 9.096, 10.558], [5.029, 10.394, 9.832], [8.444, 2.309, 6.245], [2.585, 6.612, 23.593], [9.544, 2.77, 20.137], [2.581, 1.362, 23.596], [6.084, 8.084, 19.855], [6.083, 9.052, 23.652], [1.749, 8.038, 15.277], [4.33, 1.402, 21.642], [3.637, 2.914, 18.448], [9.584, 5.24, 22.122], [4.333, 2.655, 23.226], [0.834, 7.904, 23.224], [9.392, 9.53, 17.742], [7.832, 7.905, 23.223], [1.887, 4.403, 16.126], [0.927, 6.99, 19.489], [10.109, 3.777, 16.259], [7.832, 1.404, 21.641], [0.833, 2.654, 23.224], [0.625, 1.381, 19.578], [2.584, 9.052, 23.655], [2.552, 0.548, 19.928], [0.835, 4.126, 21.836], [0.829, 1.403, 21.64], [2.584, 3.803, 23.653], [9.582, 6.609, 23.594], [7.83, 6.654, 21.639], [5.937, 6.069, 16.313], [2.673, 9.66, 18.226], [6.081, 6.611, 23.594], [9.583, 3.8, 23.647], [9.507, 5.552, 20.03], [2.586, 10.49, 22.127], [0.494, 1.029, 14.228], [6.083, 1.362, 23.596], [6.083, 5.241, 22.123], [0.584, 5.612, 18.005], [9.782, 8.039, 19.297], [7.814, 6.786, 19.457], [4.573, 1.624, 19.541], [7.833, 9.377, 21.836], [6.083, 10.491, 22.126], [9.584, 9.049, 23.647], [6.084, 3.802, 23.65], [7.83, 1.622, 19.552], [4.331, 6.652, 21.637], [1.665, 7.907, 17.652], [4.503, 0.092, 18.173], [2.601, 5.488, 19.908], [6.107, 5.624, 19.948], [4.333, 4.125, 21.836], [4.333, 7.903, 23.224], [9.44, 0.173, 19.839], [4.067, 5.773, 17.753], [7.834, 2.655, 23.224], [6.164, 9.404, 18.367], [9.707, 4.073, 18.589], [4.333, 9.375, 21.837], [7.748, 8.194, 17.885], [2.526, 4.416, 18.057], [4.426, 6.828, 19.602], [9.585, 10.49, 22.124], [0.837, 9.377, 21.837], [2.584, 5.24, 22.124], [7.833, 4.127, 21.835], [6.234, 0.185, 20.013], [8.084, 5.353, 17.832], [6.2, 2.71, 19.523], [9.658, 0.214, 15.997], [0.791, 10.417, 18.144], [9.583, 1.358, 23.596], [0.832, 6.651, 21.639], [1.262, 2.197, 15.537], [8.656, 2.489, 17.913], [8.281, 5.777, 15.304], [6.966, 0.932, 14.663], [5.708, 2.784, 12.451], [2.79, 8.153, 19.713], [9.308, 5.814, 12.271], [1.813, 10.089, 14.129], [7.047, 2.762, 12.695], [2.861, 9.88, 16.251], [8.21, 1.774, 16.048], [5.048, 3.995, 12.499], [2.222, 9.372, 15.186], [4.968, 6.58, 17.086], [10.172, 7.898, 16.44], [0.949, 3.427, 15.959], [0.353, 5.809, 14.058], [1.056, 7.974, 16.437], [1.014, 3.052, 18.535], [8.264, 0.41, 12.272], [0.082, 5.928, 12.742], [10.128, 5.837, 15.825]]}, "structure_after_r2SCAN": {"cell_angstrom": [10.5, 10.5, 29.0], "elements": "O O O O Si O O Si O O O Si O O Si O O Si O O O O O O O O O O Si O Si O Si O O Si O Si O O O O Si O Si O O Si O O Si Si Si O O Si O O O O O Si Si O Si Si O Si Si Si O O O O O O O O O O Hf Hf Hf Hf Hf O Hf O O Hf Hf O O O O O O O O Hf O O O Hf Hf O Hf O O Hf Hf O Hf O O Hf O O O O O O Hf O O Hf Hf Hf O O Hf Hf Hf O Hf O O O O O O O O O O O O B O O O O O Zr O B B O B O B O O B Zr", "tags": "010000101011000010001100101101100111011101101010101010001111111000110110212121212221211122121222221122121221111222212111122112112111222211111221111111111111111111111", "positions_angstrom": [[1.927, 1.31, 7.741], [8.374, 8.368, 12.45], [3.949, 4.829, 5.969], [0.362, 1.265, 5.62], [1.901, 1.433, 6.108], [4.692, 8.739, 5.485], [6.895, 6.192, 12.386], [2.369, 4.428, 6.099], [2.374, 3.938, 11.043], [0.579, 6.617, 7.543], [2.727, 6.156, 9.668], [5.661, 5.358, 11.75], [9.398, 4.539, 7.32], [5.057, 4.369, 8.17], [8.849, 8.543, 6.165], [2.846, 0.21, 5.593], [0.225, 9.496, 11.87], [0.757, 1.27, 8.857], [10.086, 7.746, 5.444], [2.122, 8.178, 5.964], [9.508, 2.305, 14.251], [1.283, 6.147, 11.796], [7.41, 8.107, 5.532], [7.438, 3.297, 8.546], [5.287, 2.426, 9.72], [5.612, 6.641, 6.779], [4.799, 7.857, 9.527], [2.589, 8.468, 10.881], [5.364, 5.053, 6.739], [3.099, 1.401, 10.802], [7.994, 5.683, 16.612], [6.166, 9.104, 7.603], [8.04, 3.655, 7.069], [1.308, 2.05, 12.643], [0.287, 5.021, 9.654], [9.108, 8.2, 9.358], [9.86, 1.13, 8.052], [8.135, 1.594, 13.643], [7.815, 4.137, 16.241], [0.72, 2.32, 10.05], [2.357, 2.89, 5.546], [8.701, 9.599, 10.162], [8.248, 6.867, 11.826], [6.804, 4.389, 6.258], [1.887, 2.404, 11.202], [1.598, 4.3, 7.555], [8.313, 0.848, 18.022], [5.981, 8.136, 6.296], [5.374, 1.543, 12.085], [1.528, 5.65, 5.345], [4.692, 1.259, 10.622], [9.491, 1.085, 6.465], [6.047, 3.722, 9.233], [8.904, 10.156, 6.014], [3.611, 9.394, 7.791], [0.962, 7.053, 6.026], [5.621, 8.445, 17.814], [0.181, 7.986, 9.745], [8.295, 7.029, 10.179], [1.137, 10.353, 9.576], [6.281, 4.84, 10.35], [9.088, 9.652, 11.768], [3.628, 7.253, 10.462], [8.875, 8.168, 7.739], [4.966, 9.235, 8.682], [0.256, 5.11, 8.058], [4.402, 6.393, 11.628], [1.654, 5.275, 10.502], [3.306, 9.262, 6.192], [1.109, 9.075, 10.532], [5.084, 10.396, 9.823], [8.444, 2.309, 6.245], [3.336, 7.204, 23.84], [10.284, 3.372, 20.327], [3.332, 1.955, 23.843], [6.793, 8.659, 20.124], [6.834, 9.644, 23.898], [2.359, 8.345, 15.612], [5.081, 1.994, 21.888], [4.341, 3.501, 18.744], [10.334, 5.833, 22.368], [5.084, 3.248, 23.472], [1.585, 8.496, 23.47], [10.107, 10.132, 18.073], [8.583, 8.497, 23.47], [2.681, 4.917, 16.305], [1.642, 7.534, 19.757], [10.862, 4.487, 16.402], [8.583, 1.997, 21.888], [1.584, 3.246, 23.471], [1.376, 1.987, 19.807], [3.334, 9.645, 23.902], [3.295, 1.136, 20.17], [1.585, 4.718, 22.082], [1.58, 1.996, 21.886], [3.334, 4.396, 23.9], [10.332, 7.201, 23.84], [8.581, 7.246, 21.886], [6.656, 6.619, 16.572], [3.4, 10.226, 18.456], [6.832, 7.203, 23.84], [10.334, 4.392, 23.894], [10.271, 6.131, 20.254], [3.336, 11.083, 22.373], [0.94, 1.462, 14.493], [6.834, 1.954, 23.843], [6.834, 5.833, 22.369], [1.352, 6.184, 18.227], [10.526, 8.638, 19.601], [8.54, 7.348, 19.717], [5.3, 2.193, 19.78], [8.583, 9.97, 22.082], [6.834, 11.083, 22.373], [10.334, 9.641, 23.894], [6.834, 4.395, 23.897], [8.565, 2.234, 19.78], [5.082, 7.244, 21.883], [2.364, 8.478, 17.987], [5.218, 0.668, 18.382], [3.335, 6.062, 20.152], [6.841, 6.199, 20.203], [5.084, 4.718, 22.083], [5.083, 8.495, 23.47], [10.177, 0.773, 20.067], [4.764, 6.357, 17.977], [8.584, 3.248, 23.471], [6.874, 9.971, 18.636], [10.437, 4.66, 18.751], [5.084, 9.968, 22.084], [8.484, 8.788, 18.2], [3.238, 4.992, 18.249], [5.144, 7.395, 19.846], [10.335, 11.083, 22.371], [1.588, 9.969, 22.084], [3.334, 5.832, 22.37], [8.583, 4.719, 22.081], [6.962, 0.771, 20.263], [8.756, 5.902, 18.109], [6.927, 3.287, 19.735], [10.306, 0.837, 16.291], [1.532, 11.014, 18.386], [10.334, 1.951, 23.843], [1.583, 7.244, 21.886], [1.841, 2.853, 15.466], [9.379, 3.064, 18.087], [9.014, 6.448, 15.607], [7.468, 1.186, 15.07], [5.931, 2.742, 12.505], [3.568, 8.757, 19.974], [9.494, 6.015, 12.4], [2.16, 10.414, 14.432], [7.233, 2.725, 12.92], [3.465, 10.29, 16.433], [8.723, 2.261, 16.288], [5.263, 3.954, 12.497], [2.749, 9.745, 15.429], [5.687, 7.149, 17.327], [10.844, 8.516, 16.788], [1.664, 4.045, 16.05], [0.736, 6.32, 14.006], [1.713, 8.494, 16.81], [1.734, 3.614, 18.705], [8.603, 0.457, 12.583], [0.306, 6.164, 12.726], [10.904, 6.504, 15.859]]}, "run_times": ["melt and quench of 2 cells with the learned potential PET-MAD, 64 runs (165 atoms): 2,003 to 8,393 s each on 4 vCPUs (AMD EPYC, Intel Xeon).", "r²SCAN relaxation, 128 runs (165 atoms): 113 to 844 s each on 16 vCPUs (AMD EPYC, Intel Xeon).", "HSE06 single point, 4 runs (165 atoms): 447 to 680 s each on 16 vCPUs (AMD EPYC, Intel Xeon)."]}